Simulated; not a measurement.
{"material": "amorphous SiO₂/largely crystalline HfO₂ with an oxide layer of 50% Be and 50% La, at 3.6×10¹⁴ cations/cm²", "family": "thinner and thicker dipole layers between amorphous silica and largely crystalline hafnia", "design": {"dopant": "La", "codopant": "Be", "share": 50, "cations": 4}, "added_cations_1e14_per_cm2": {"Be": 1.81, "La": 1.81}, "method": "Learned potentials made this structure. NEP89 quenched the two films, and PET-MAD relaxed them, and then, with every mass set to 25 u, melted the middle of the stack at 5000 K, held it at 3200 K for 4.5 ps, cooled it to 1400 K in 9 ps and then to 100 K, and relaxed it. r²SCAN at 500 eV (PAW, Γ point, dipole correction) then relaxed it for up to 12 steps, towards 0.12 eV/Å. Atoms tagged 0 stayed where the potentials put them, and those tagged 2 moved as one body. The undoped stacks' and crystalline oxides' values were calculated beforehand in the DFT code, with the same PAW files. A threshold shift is the vacuum step of a blank, which is the same stack with a layer of HfO₂, less this stack's. The blank's layer has as many cations as this one. What HSE06 adds to the blank is taken from a blank with eight. No cell was tested for whether bonds still join the silica to the hafnia.", "check_against_measurements": "At this dose the method failed its check. With La, Al and Y, mean shifts from the blank were 0.165 V off, where predicting no shift gives 0.166, though the three came out in the measured order. From the stack with no layer, which wasn't the check's zero, they were 0.05 V off. The measured values were interpolated or scaled from other doses, and the other elements and quantities are unchecked at this one. No measured shift was compared for Be. Measured with La alone, in other stacks: −55 mV for each 10¹⁴/cm² (Suarez-Segovia et al., IEEE Electron Device Letters), and −0.35 V from a cap of unknown dose (Sato et al., VLSI Symposium 2008).", "limits": "There is no silicon channel, gate metal or fixed charge, and the layer was put at the interface by hand. The potentials have no explicit long-range electrostatics. PET-MAD's energies favour large dipoles more than r²SCAN's do, so it probably exaggerates differences between layers. The slab's free faces can set its gap. The melt's height is fixed by an assumed volume for each oxide, which the added thickness mostly repeats.", "note": "This is one small glass. Its step scatters from glass to glass by 0.6 to 1.2 V, depending on the layer, so only the mean of many is a prediction. A state's shares are as the DFT code divides it among the atoms, and another division would give other shares.", "zero_of_the_shifts": "The blank only adds HfO₂ to HfO₂, which should shift nothing, yet its vacuum step lies 0.21 ± 0.05 V from that of the stack with no layer, for an unknown cause. So the zero of these shifts is unsure by about that much, and those from the blank were mostly more negative than the measured ones.", "threshold_shift_of_all_cells_V": {"mean": -0.301, "standard_error": 0.077, "cells": 127, "mean_from_the_stack_with_no_layer": -0.089}, "r2SCAN": {"vacuum_step_hafnia_less_silica_eV": -1.084, "slab_gap_eV": 4.253, "highest_filled_state_shares": {"O": 0.94, "Si": 0.0, "Hf": 0.04, "Be": 0.01, "La": 0.01}, "lowest_empty_state_shares": {"O": 0.38, "Si": 0.0, "Hf": 0.6, "Be": 0.0, "La": 0.01}, "threshold_shift_V": 0.425, "largest_force_left_eV_per_angstrom": 0.07, "dopants": {"Be": {"effective_coordination_number": 2.85, "oxygen_bond_angstrom": 1.559, "share_of_its_oxygens_on_Si": 0.67, "share_of_its_oxygens_on_Hf": 0.67}, "La": {"effective_coordination_number": 5.88, "oxygen_bond_angstrom": 2.444, "share_of_its_oxygens_on_Si": 0.3, "share_of_its_oxygens_on_Hf": 1.0}}, "Si_O_Si_bridges": 40, "oxygens_on_one_Si": 17, "O_O_bonds": 0}, "structure_from_the_learned_potentials": {"cell_angstrom": [10.5, 10.5, 28.0], "elements": "O O Si O O Si O O O O Si Si O Si O O Si Si Si O Si O O O Si Si O O O O Si Si O O O O Si O O O O O Si O Si Si O Si O O O O Si O O O O O O O O Si O Si Si Si O O Si O O O O O Hf O O O O O O Hf Hf Hf Hf O Hf Hf O O O O O O O Hf O Hf O O O O O O Hf O Hf Hf O O Hf O Hf O O O O O Hf Hf Hf O O Hf O O O Hf O O O Hf Hf O O Hf O O O O Hf Hf O O Be Be O La O O O La O", "tags": "100111001101111001110010100101000110100000010100001100010110011111110101211221212111122111112222212112211222112221221111111122221112212212112222111111111", "positions_angstrom": [[1.948, 6.032, 11.83], [4.109, 6.675, 7.603], [1.584, 4.051, 8.126], [7.366, 9.806, 12.745], [6.068, 5.837, 11.865], [2.601, 4.759, 11.056], [2.352, 7.379, 5.849], [8.678, 5.124, 7.743], [3.677, 1.474, 10.503], [8.882, 3.52, 9.834], [1.629, 8.667, 6.57], [5.988, 5.256, 13.416], [10.331, 7.47, 12.894], [1.776, 9.008, 9.686], [5.637, 9.656, 14.935], [1.655, 8.47, 8.196], [7.398, 9.168, 8.659], [6.337, 0.138, 13.877], [8.03, 0.128, 11.479], [6.015, 7.338, 16.209], [3.836, 0.393, 6.428], [2.869, 3.189, 7.658], [6.116, 3.601, 13.263], [0.127, 3.354, 7.962], [7.419, 7.089, 15.417], [7.943, 5.652, 6.379], [7.91, 9.407, 5.559], [0.861, 8.053, 10.621], [6.96, 10.434, 7.739], [3.39, 9.277, 9.988], [5.672, 6.67, 8.022], [6.789, 10.482, 6.118], [5.194, 10.15, 5.878], [1.544, 0.162, 9.545], [5.143, 0.813, 13.003], [5.534, 3.272, 6.784], [0.524, 6.756, 11.604], [0.074, 8.82, 6.082], [6.182, 8.06, 8.718], [6.534, 6.389, 6.691], [7.602, 4.289, 5.506], [2.514, 9.981, 6.176], [3.943, 3.288, 6.428], [0.525, 1.946, 15.803], [9.007, 8.393, 6.285], [10.222, 2.212, 17.29], [3.984, 0.674, 8.033], [2.973, 6.073, 6.597], [8.116, 2.613, 7.409], [3.692, 1.853, 5.674], [0.15, 2.762, 11.642], [1.74, 4.253, 9.771], [9.042, 3.619, 8.257], [3.614, 4.779, 5.774], [7.008, 1.477, 5.474], [3.963, 5.299, 10.433], [8.846, 6.849, 5.732], [3.041, 3.726, 12.257], [2.58, 5.444, 16.23], [8.65, 8.45, 7.883], [5.913, 5.393, 8.99], [3.231, 0.37, 9.459], [7.401, 1.59, 11.525], [9.638, 3.93, 11.223], [7.007, 3.097, 11.963], [5.534, 5.048, 10.519], [10.084, 5.516, 11.106], [6.054, 3.53, 10.715], [7.038, 2.917, 6.243], [7.825, 9.775, 10.118], [1.665, 5.462, 7.348], [7.417, 1.124, 14.537], [0.418, 5.939, 22.52], [3.089, 2.258, 14.448], [3.004, 4.282, 14.552], [8.059, 7.68, 20.511], [5.338, 0.685, 20.706], [1.133, 4.713, 14.253], [8.103, 2.428, 22.466], [6.794, 9.088, 18.042], [0.413, 2.439, 22.525], [5.104, 9.351, 16.828], [8.276, 7.784, 18.426], [1.767, 0.747, 15.009], [2.442, 7.829, 18.438], [0.411, 9.442, 22.526], [6.811, 4.18, 22.093], [4.621, 5.887, 16.876], [9.175, 9.467, 18.868], [4.346, 3.891, 16.273], [6.192, 4.899, 17.872], [6.822, 2.471, 18.96], [8.059, 4.178, 20.508], [8.103, 9.425, 22.472], [5.338, 4.185, 20.703], [1.561, 7.69, 22.097], [0.088, 0.687, 20.709], [2.625, 0.562, 18.404], [2.808, 7.696, 20.51], [3.906, 2.365, 18.754], [8.935, 1.133, 16.815], [8.058, 0.677, 20.513], [5.338, 7.688, 20.705], [8.947, 5.894, 18.953], [5.504, 2.76, 17.449], [0.086, 7.69, 20.71], [4.223, 2.435, 20.992], [6.809, 7.68, 22.096], [8.211, 8.323, 14.748], [7.378, 3.117, 16.482], [1.559, 0.69, 22.1], [8.108, 5.924, 22.466], [9.474, 2.434, 20.995], [5.973, 0.788, 17.201], [5.662, 2.433, 22.52], [2.854, 9.441, 22.471], [1.687, 0.84, 12.796], [3.142, 0.209, 16.439], [8.075, 4.103, 18.286], [9.532, 9.15, 13.575], [3.483, 1.735, 12.452], [10.016, 3.9, 17.154], [4.072, 9.539, 18.818], [7.711, 0.639, 18.424], [2.809, 4.188, 20.507], [2.859, 5.94, 22.461], [2.856, 2.443, 22.469], [9.476, 5.934, 20.994], [3.67, 7.844, 16.831], [9.622, 0.145, 11.986], [3.81, 5.991, 18.75], [9.472, 9.437, 20.998], [6.808, 0.68, 22.098], [1.157, 1.981, 18.147], [5.665, 5.933, 22.517], [4.226, 5.936, 20.989], [1.049, 6.506, 18.025], [0.088, 4.184, 20.709], [9.284, 2.321, 18.843], [1.43, 9.506, 18.428], [1.564, 4.187, 22.095], [4.222, 9.437, 20.996], [5.661, 9.433, 22.524], [2.809, 0.694, 20.514], [0.356, 1.31, 12.022], [7.874, 1.838, 15.784], [0.451, 9.71, 14.718], [1.982, 4.278, 18.338], [8.475, 6.711, 16.612], [7.188, 5.911, 14.314], [4.581, 5.559, 14.155], [0.261, 5.928, 15.792], [8.369, 3.919, 12.244]]}, "structure_after_r2SCAN": {"cell_angstrom": [10.5, 10.5, 28.0], "elements": "O O Si O O Si O O O O Si Si O Si O O Si Si Si O Si O O O Si Si O O O O Si Si O O O O Si O O O O O Si O Si Si O Si O O O O Si O O O O O O O O Si O Si Si Si O O Si O O O O O Hf O O O O O O Hf Hf Hf Hf O Hf Hf O O O O O O O Hf O Hf O O O O O O Hf O Hf Hf O O Hf O Hf O O O O O Hf Hf Hf O O Hf O O O Hf O O O Hf Hf O O Hf O O O O Hf Hf O O Be Be O La O O O La O", "tags": "100111001101111001110010100101000110100000010100001100010110011111110101211221212111122111112222212112211222112221221111111122221112212212112222111111111", "positions_angstrom": [[1.872, 6.032, 11.819], [4.109, 6.675, 7.603], [1.584, 4.051, 8.126], [7.129, 9.703, 12.61], [5.866, 5.768, 11.905], [2.538, 4.768, 11.029], [2.352, 7.379, 5.849], [8.678, 5.124, 7.743], [3.486, 1.588, 10.422], [8.822, 3.499, 9.821], [1.629, 8.667, 6.57], [5.831, 5.13, 13.428], [10.185, 7.427, 12.834], [1.711, 9.033, 9.678], [5.341, 9.484, 14.777], [1.655, 8.47, 8.196], [7.398, 9.168, 8.659], [6.076, -0.027, 13.75], [7.886, 0.098, 11.467], [5.795, 7.215, 16.108], [3.836, 0.393, 6.428], [2.869, 3.189, 7.658], [5.992, 3.495, 13.225], [0.127, 3.354, 7.962], [7.2, 7.025, 15.315], [7.943, 5.652, 6.379], [7.91, 9.407, 5.559], [0.794, 8.052, 10.598], [6.96, 10.434, 7.739], [3.303, 9.353, 10.034], [5.672, 6.67, 8.022], [6.789, 10.482, 6.118], [5.194, 10.15, 5.878], [1.45, 0.171, 9.447], [4.906, 0.682, 12.866], [5.534, 3.272, 6.784], [0.435, 6.741, 11.565], [0.074, 8.82, 6.082], [6.182, 8.06, 8.718], [6.534, 6.389, 6.691], [7.602, 4.289, 5.506], [2.514, 9.981, 6.176], [3.943, 3.288, 6.428], [0.256, 1.769, 15.697], [9.007, 8.393, 6.285], [9.895, 1.991, 17.173], [3.984, 0.674, 8.033], [2.973, 6.073, 6.597], [8.116, 2.613, 7.409], [3.692, 1.853, 5.674], [0.039, 2.706, 11.633], [1.671, 4.243, 9.766], [9.042, 3.619, 8.257], [3.614, 4.779, 5.774], [7.008, 1.477, 5.474], [3.877, 5.297, 10.349], [8.846, 6.849, 5.732], [2.966, 3.728, 12.228], [2.29, 5.472, 15.963], [8.65, 8.45, 7.883], [5.913, 5.393, 8.99], [3.134, 0.416, 9.419], [7.258, 1.552, 11.475], [9.551, 3.897, 11.224], [6.898, 3.058, 11.92], [5.443, 5.028, 10.492], [10.014, 5.479, 11.082], [5.963, 3.513, 10.67], [7.038, 2.917, 6.243], [7.825, 9.758, 10.096], [1.665, 5.462, 7.348], [7.152, 0.959, 14.406], [0.046, 5.699, 22.385], [2.872, 2.153, 14.362], [2.715, 4.171, 14.448], [7.686, 7.44, 20.376], [4.966, 0.445, 20.571], [0.834, 4.444, 14.107], [7.731, 2.189, 22.33], [6.444, 8.939, 17.959], [0.041, 2.199, 22.39], [4.796, 9.198, 16.692], [7.9, 7.59, 18.31], [1.545, 0.625, 14.902], [2.132, 7.546, 18.293], [0.039, 9.202, 22.391], [6.438, 3.94, 21.958], [4.336, 5.746, 16.681], [8.834, 9.244, 18.733], [3.768, 3.696, 16.375], [5.881, 4.718, 17.663], [6.449, 2.261, 18.835], [7.686, 3.938, 20.372], [7.73, 9.185, 22.336], [4.965, 3.945, 20.568], [1.188, 7.45, 21.962], [-0.284, 0.447, 20.574], [2.258, 0.289, 18.297], [2.436, 7.456, 20.375], [3.566, 2.105, 18.644], [8.623, 0.922, 16.673], [7.686, 0.437, 20.378], [4.965, 7.448, 20.57], [8.557, 5.676, 18.804], [5.155, 2.548, 17.333], [-0.286, 7.45, 20.575], [3.85, 2.196, 20.857], [6.437, 7.44, 21.961], [7.929, 8.276, 14.625], [7.018, 2.908, 16.352], [1.186, 0.45, 21.965], [7.735, 5.684, 22.331], [9.102, 2.194, 20.859], [5.674, 0.612, 17.024], [5.289, 2.193, 22.385], [2.482, 9.201, 22.335], [1.523, 0.721, 12.7], [2.876, 0.044, 16.327], [7.729, 3.886, 18.165], [9.326, 9.068, 13.523], [3.292, 1.676, 12.384], [9.67, 3.669, 17.033], [3.73, 9.323, 18.696], [7.378, 0.431, 18.296], [2.437, 3.948, 20.372], [2.487, 5.7, 22.326], [2.484, 2.203, 22.334], [9.104, 5.694, 20.859], [3.416, 7.668, 16.713], [9.451, 0.12, 12.029], [3.503, 5.785, 18.594], [9.1, 9.197, 20.862], [6.435, 0.44, 21.962], [0.802, 1.725, 18.054], [5.293, 5.694, 22.382], [3.854, 5.697, 20.853], [0.766, 6.193, 17.908], [-0.284, 3.945, 20.574], [8.916, 2.083, 18.708], [1.102, 9.219, 18.228], [1.191, 3.947, 21.96], [3.849, 9.197, 20.86], [5.288, 9.193, 22.388], [2.436, 0.454, 20.378], [0.191, 1.247, 12.006], [7.554, 1.643, 15.679], [0.238, 9.592, 14.662], [1.811, 3.99, 18.121], [8.283, 6.674, 16.479], [7.062, 5.795, 14.262], [4.477, 5.367, 14.292], [-0.075, 5.658, 15.685], [8.257, 3.882, 12.22]]}, "run_times": ["melt and quench of 2 cells with the learned potential PET-MAD, 64 runs (153 atoms): 1,815 to 4,744 s each on 4 vCPUs (AMD EPYC, Intel Xeon).", "r²SCAN relaxation, 127 runs (153 atoms): 96 to 649 s each on 16 vCPUs (AMD EPYC, Intel Xeon).", "HSE06 single point, 4 runs (153 atoms): 370 to 755 s each on 16 vCPUs (AMD EPYC, Intel Xeon)."]}